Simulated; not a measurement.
{"formula": "SrAl2O4", "space_group": "C2", "property": "dielectric response", "method": {"name": "r²SCAN perturbation theory, at 0 K", "program": "dft", "known_error": "In our tests against measurements, in r²SCAN, electronic permittivities of main-group and closed-shell compounds were typically 4% too high (65 crystals), and static ones under 20 were 4% off (85, mostly measured at room temperature)."}, "notes": ["The indices and the reflectance, at normal incidence, hold well below the gap and above the vibrations, and the polarisability is by Clausius and Mossotti's relation. A single permittivity is a mean over directions, and the single index and the reflectance follow from the mean electronic permittivity. The principal indices are listed lowest first, and the birefringence is their spread.", "Tensors have x along a and y in the plane of a and b, and a Born tensor is that of the atom at its site's listed position, with a row for each direction of the field. An element's sites are numbered in the structure's order.", "The listed frequencies are harmonic, at Γ and transverse, with each degenerate set given once. Stability away from Γ wasn't calculated.", "The static permittivity is for a cell that keeps its shape, so it leaves out any part from a piezoelectric strain.", "The remaining notes are on the crystal's structure and ground state.", "The gap in r²SCAN is typically 20 to 30% too narrow, by our tests."], "caution": "The crystal's structure or ground state is in some doubt; see the notes after the results.", "structure": {"cell": {"a": 8.974, "b": 5.069, "c": 8.502, "beta": 93.64}, "sites": [["Sr", "4c", 0.0126, 0, 0.2413], ["Al", "4c", 0.1659, 0.4799, 0.5529], ["Al", "4c", 0.1671, 0.5339, 0.9437], ["O", "2a", 0, 0.6722, 0], ["O", "2b", 0, 0.3044, 0.5], ["O", "4c", 0.1667, 0.6128, 0.7434], ["O", "4c", 0.1735, 0.1909, 0.9699], ["O", "4c", 0.1867, 0.7507, 0.4295]], "relaxed_in": "r²SCAN", "starting_structure": "a calculated one from the Materials Project"}, "values": {"static_permittivity": 10.7, "electronic_permittivity": 2.75, "ionic_permittivity": 7.97, "refractive_index": 1.66, "principal_refractive_indices": [1.649, 1.658, 1.67], "birefringence": 0.021, "reflectance_below_the_gap": 0.061, "electronic_polarisability_Å3_per_formula_unit": 8.49, "static_permittivity_tensor": [[12.3, 0, -4.7], [0, 7.26, 0], [-4.7, 0, 12.6]], "electronic_permittivity_tensor": [[2.77, 0, 0.03], [0, 2.75, 0], [0.03, 0, 2.74]], "born_charges_e": [{"site": "Sr", "mean": 2.48, "tensor": [[2.46, 0, 0.16], [0.02, 2.37, 0], [0.15, 0, 2.61]]}, {"site": "Al1", "mean": 2.49, "tensor": [[2.48, -0.01, 0.04], [-0.02, 2.54, -0.05], [0.07, 0.03, 2.43]]}, {"site": "Al2", "mean": 2.47, "tensor": [[2.5, -0.08, 0.03], [0.01, 2.57, 0], [0.02, -0.05, 2.36]]}, {"site": "O1", "mean": -1.87, "tensor": [[-2.22, 0, 0.29], [0, -1.7, 0], [0.36, 0, -1.68]]}, {"site": "O2", "mean": -1.86, "tensor": [[-2.17, 0, -0.26], [0, -1.73, 0], [-0.25, 0, -1.67]]}, {"site": "O3", "mean": -1.87, "tensor": [[-1.59, 0.22, 0.09], [0.21, -1.62, -0.09], [0.07, -0.07, -2.4]]}, {"site": "O4", "mean": -1.85, "tensor": [[-1.81, 0.12, -0.27], [0.1, -2.11, 0.18], [-0.28, 0.21, -1.63]]}, {"site": "O5", "mean": -1.85, "tensor": [[-1.85, -0.26, -0.07], [-0.26, -2.02, 0.37], [-0.08, 0.42, -1.69]]}], "infrared_active_frequencies_cm-1": [72, 94, 97, 116, 117, 145, 153, 172, 177, 194, 241, 250, 272, 277, 308, 352, 361, 390, 400, 419, 427, 439, 440, 459, 490, 584, 585, 643, 648, 658, 684, 779, 797, 814, 835, 843, 860, 882, 923], "permittivity_that_each_adds": [3.14, 0.07, 1.08, 0.27, 0.1, 0.48, 0.15, 0.14, 0.32, 0.51, 0.0, 0.01, 0.0, 0.0, 0.01, 0.03, 0.05, 0.01, 0.33, 0.16, 0.12, 0.0, 0.06, 0.0, 0.01, 0.02, 0.02, 0.04, 0.12, 0.16, 0.02, 0.09, 0.09, 0.08, 0.09, 0.09, 0.03, 0.06, 0.0], "other_optical_frequencies_cm-1": [], "highest_polar_longitudinal_frequency_cm-1": 946}, "measured": ["Measured on Sr(AlO2)2 (P21): refractive index 1.663 (at 589 nm, greatest principal value)."], "ground_state": {"method": "r²SCAN", "program": "dft", "energy_above_hull_meV_per_atom": 15, "magnetic_order": "none"}, "notes_on_the_results": {"notes": ["Of the 7.97 that the ions add to the mean permittivity, 3.14 comes from the vibration at 72 cm⁻¹ (kinetic energy 50% O, 36% Sr and 14% Al) and 1.08 from that at 97 cm⁻¹ (62% O, 20% Sr and 18% Al). The polar vibrations' mean frequency, weighted by what each adds and taken over inverse squares, is 99 cm⁻¹.", "The lowest optical vibration's kinetic energy is 50% O, 36% Sr and 14% Al, and the highest one's 79% O and 21% Al.", "The remaining notes are on the crystal's structure and ground state.", "The crystal lies 15 meV per atom above another structure of this formula, a measured one (COD 2002284) in space group P2_1."]}, "run_times": {"this_property": ["r²SCAN DFPT Γ-point phonons, permittivity and Born charges with their ground state (14 atoms, 48 k-points, further k-points of its own for the field's response): 35 s on 16 vCPUs (AMD EPYC)."]}}